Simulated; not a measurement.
{"formula": "TiMnSi2", "space_group": "Pbam", "property": "Bader charges", "method": {"name": "r²SCAN, with Bader's analysis of the density", "program": "our DFT code", "known_error": "In our tests on over 100 crystals, our DFT code's and VASP's mean charges of an element differed by 0.01 e in the median, and by about 0.3 e at most, in perchlorates, where our DFT code's match a calculation with all the electrons."}, "notes": ["Sites are numbered by element in the order of the structure's list, and are given only where an element's atoms differ by 0.05 e or more.", "A Bader charge is not an oxidation state: in a salt it's usually smaller, and in an alloy it also counts how the atoms share the space.", "Our own script averages the atoms' charges, and gives any maximum of the density on a bond between two like atoms of a non-metal or metalloid to those atoms.", "Electrons between the atoms, as in an electride, count as an atom's unless the density has a maximum there.", "The remaining notes are on the crystal's structure and ground state.", "r²SCAN can give a metal moments that are too large, or that the real one lacks, and can choose the wrong order."], "structure": {"cell": {"a": 8.632, "b": 9.464, "c": 7.739}, "sites": [["Ti", "4g", 0.1683, 0.1802, 0], ["Ti", "8i", 0.1712, 0.4538, 0.2407], ["Mn", "4e", 0, 0, 0.2433], ["Mn", "8i", 0.0847, 0.7481, 0.2469], ["Si", "4g", 0.0385, 0.6198, 0], ["Si", "4g", 0.1292, 0.8972, 0], ["Si", "4h", 0.0411, 0.6232, 0.5], ["Si", "4h", 0.1223, 0.902, 0.5], ["Si", "8i", 0.1677, 0.1824, 0.3475]], "relaxed_in": "r²SCAN", "starting_structure": "a calculated one from the Materials Project"}, "values": {"mean_charges_e": {"Ti": 1.37, "Mn": -0.13, "Si": -0.62}, "charges_of_unlike_sites_e": {"Mn1": -0.06, "Mn2": -0.17, "Si1": -1.05, "Si2": -0.98, "Si3": -0.44, "Si4": -0.23, "Si5": -0.51}, "mean_basin_volumes_Å3": {"Ti": 9.9, "Mn": 11.6, "Si": 15.6}}, "ground_state": {"method": "r²SCAN", "program": "our DFT code", "energy_above_hull_meV_per_atom": 0, "magnetic_order": "antiferromagnetic"}, "run_times": {"this_property": ["Our DFT code, r²SCAN single point with Bader charges (48 atoms, 160 k-points, spin-polarised): 8.0 min on 16 vCPUs (AMD EPYC)."]}}